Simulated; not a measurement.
{"material": "amorphous SiO₂/largely crystalline HfO₂ with an oxide layer of 50% Ba and 50% La, at 3.6×10¹⁴ cations/cm²", "family": "thinner and thicker dipole layers between amorphous silica and largely crystalline hafnia", "design": {"dopant": "La", "codopant": "Ba", "share": 50, "cations": 4}, "added_cations_1e14_per_cm2": {"Ba": 1.81, "La": 1.81}, "method": "Learned potentials made this structure. NEP89 quenched the two films, and PET-MAD relaxed them, and then, with every mass set to 25 u, melted the middle of the stack at 5000 K, held it at 3200 K for 4.5 ps, cooled it to 1400 K in 9 ps and then to 100 K, and relaxed it. r²SCAN at 500 eV (PAW, Γ point, dipole correction) then relaxed it for up to 12 steps, towards 0.12 eV/Å. Atoms tagged 0 stayed where the potentials put them, and those tagged 2 moved as one body. The undoped stacks' and crystalline oxides' values were calculated beforehand in the DFT code, with the same PAW files. A threshold shift is the vacuum step of a blank, which is the same stack with a layer of HfO₂, less this stack's. The blank's layer has as many cations as this one. What HSE06 adds to the blank is taken from a blank with eight. No cell was tested for whether bonds still join the silica to the hafnia.", "check_against_measurements": "At this dose the method failed its check. With La, Al and Y, mean shifts from the blank were 0.165 V off, where predicting no shift gives 0.166, though the three came out in the measured order. From the stack with no layer, which wasn't the check's zero, they were 0.05 V off. The measured values were interpolated or scaled from other doses, and the other elements and quantities are unchecked at this one. No measured shift was compared for Ba. Measured with La alone, in other stacks: −55 mV for each 10¹⁴/cm² (Suarez-Segovia et al., IEEE Electron Device Letters), and −0.35 V from a cap of unknown dose (Sato et al., VLSI Symposium 2008).", "limits": "There is no silicon channel, gate metal or fixed charge, and the layer was put at the interface by hand. The potentials have no explicit long-range electrostatics. PET-MAD's energies favour large dipoles more than r²SCAN's do, so it probably exaggerates differences between layers. The slab's free faces can set its gap. The melt's height is fixed by an assumed volume for each oxide, which the added thickness mostly repeats.", "note": "This is one small glass. Its step scatters from glass to glass by 0.6 to 1.2 V, depending on the layer, so only the mean of many is a prediction. A state's shares are as the DFT code divides it among the atoms, and another division would give other shares.", "zero_of_the_shifts": "The blank only adds HfO₂ to HfO₂, which should shift nothing, yet its vacuum step lies 0.21 ± 0.05 V from that of the stack with no layer, for an unknown cause. So the zero of these shifts is unsure by about that much, and those from the blank were mostly more negative than the measured ones.", "threshold_shift_of_all_cells_V": {"mean": -0.642, "standard_error": 0.069, "cells": 128, "mean_from_the_stack_with_no_layer": -0.429}, "r2SCAN": {"vacuum_step_hafnia_less_silica_eV": -1.716, "slab_gap_eV": 3.636, "highest_filled_state_shares": {"O": 0.95, "Si": 0.02, "Hf": 0.01, "La": 0.01, "Ba": 0.0}, "lowest_empty_state_shares": {"O": 0.39, "Si": 0.0, "Hf": 0.61, "La": 0.0, "Ba": 0.0}, "threshold_shift_V": 0.487, "largest_force_left_eV_per_angstrom": 0.105, "dopants": {"Ba": {"effective_coordination_number": 6.61, "oxygen_bond_angstrom": 2.871, "share_of_its_oxygens_on_Si": 0.79, "share_of_its_oxygens_on_Hf": 0.57}, "La": {"effective_coordination_number": 6.23, "oxygen_bond_angstrom": 2.433, "share_of_its_oxygens_on_Si": 0.83, "share_of_its_oxygens_on_Hf": 0.25}}, "Si_O_Si_bridges": 39, "oxygens_on_one_Si": 18, "O_O_bonds": 0}, "structure_from_the_learned_potentials": {"cell_angstrom": [10.5, 10.5, 28.0], "elements": "O Si Si O O O Si O O O O Si O Si Si O Si Si O O O Si Si O O O O O O O O O Si O O O Si Si O O O Si O O O O Si O Si O Si O O O O Si O O Si Si O O Si Si O O Si O Si O O O Hf O O Hf O O Hf O O O Hf Hf Hf O O Hf O O Hf O O Hf O O O Hf O O O O O O Hf Hf O O O O O O O O O O O Hf Hf O O O O O O Hf Hf O O Hf O O Hf Hf Hf O O O O Hf O Hf Hf Hf O La Ba O O O La Ba O", "tags": "110111100111101011111011101101111001010000000011000001100111110010010000122122112221122122111222111111122111211212221221112122122211222221111221111111111", "positions_angstrom": [[1.107, 2.403, 9.782], [1.55, 8.036, 9.422], [0.545, 3.571, 8.834], [9.443, 3.276, 14.428], [10.172, 4.534, 9.876], [9.11, 2.581, 10.958], [4.802, 2.45, 11.621], [4.433, 6.752, 5.248], [5.133, 9.379, 5.744], [9.866, 7.299, 12.106], [4.844, 5.458, 9.517], [9.411, 7.433, 10.595], [7.044, 10.16, 15.506], [8.955, 9.348, 6.884], [5.179, 9.996, 12.1], [5.259, 4.156, 5.304], [4.195, 7.36, 16.051], [7.57, 0.021, 13.993], [2.076, 7.607, 13.655], [5.239, 1.955, 10.1], [6.567, 9.832, 12.881], [8.358, 6.497, 8.138], [3.128, 8.812, 13.871], [8.445, 4.701, 12.127], [0.73, 1.533, 12.307], [4.256, 7.725, 7.685], [8.422, 6.413, 9.795], [4.158, 8.687, 15.142], [6.817, 6.023, 8.061], [4.558, 0.997, 12.437], [9.049, 9.972, 13.763], [7.41, 1.634, 13.87], [5.846, 0.567, 9.466], [9.848, 2.943, 7.86], [9.446, 10.3, 8.098], [4.155, 8.825, 12.57], [4.066, 5.213, 5.682], [0.038, 1.822, 10.915], [5.896, 3.523, 7.714], [5.955, 1.586, 5.788], [10.474, 4.151, 5.571], [6.244, 3.152, 6.168], [1.408, 8.662, 7.921], [2.59, 8.597, 5.68], [10.284, 9.016, 5.959], [8.441, 7.936, 7.458], [8.711, 4.152, 10.619], [8.623, 8.859, 10.334], [6.064, 0.06, 6.402], [7.864, 3.404, 5.981], [1.165, 8.214, 6.388], [2.559, 4.74, 5.234], [1.379, 4.453, 7.737], [7.465, 0.612, 9.558], [10.069, 0.335, 10.476], [1.242, 4.994, 6.186], [0.971, 6.608, 6.217], [2.634, 6.73, 9.427], [9.812, 2.495, 15.775], [8.841, 10.277, 9.599], [5.337, 9.894, 10.48], [7.292, 4.112, 9.77], [9.262, 3.897, 6.646], [3.867, 6.323, 8.474], [1.8, 8.949, 10.674], [5.434, 0.229, 7.902], [4.122, 8.143, 6.087], [0.124, 7.291, 9.532], [6.134, 4.733, 8.775], [9.126, 5.378, 7.288], [7.634, 10.082, 6.245], [3.843, 5.244, 7.281], [7.104, 0.405, 17.289], [5.598, 7.694, 20.949], [5.596, 10.417, 20.756], [2.054, 3.591, 18.987], [9.097, 7.693, 20.948], [7.349, 5.207, 22.711], [3.5, 4.361, 16.001], [7.619, 4.225, 18.233], [9.1, 10.417, 20.756], [0.347, 2.766, 22.761], [9.097, 3.914, 22.338], [9.215, 2.938, 18.633], [5.895, 3.205, 18.781], [3.846, 5.208, 22.711], [9.095, 2.443, 20.948], [3.831, 1.132, 17.408], [3.846, 8.016, 22.763], [7.347, 2.766, 22.766], [9.097, 7.772, 18.45], [10.401, 1.25, 19.047], [0.518, 1.408, 15.568], [9.099, 9.163, 22.339], [0.348, 8.015, 22.762], [0.348, 10.458, 22.713], [5.88, 3.391, 12.381], [2.021, 8.123, 18.449], [10.111, 3.62, 16.905], [2.308, 10.187, 13.967], [5.189, 4.57, 17.46], [7.216, 6.89, 19.098], [0.415, 6.983, 19.108], [0.346, 5.208, 22.711], [2.098, 3.913, 22.337], [6.934, 5.617, 16.889], [3.857, 7.625, 19.213], [7.161, 4.79, 15.124], [7.347, 10.456, 22.713], [3.989, 2.302, 19.121], [3.704, 2.33, 15.774], [9.099, 5.167, 20.753], [5.774, 1.956, 17.231], [2.098, 10.416, 20.756], [5.598, 5.168, 20.755], [5.598, 2.443, 20.95], [7.411, 1.763, 19.137], [5.598, 3.914, 22.338], [7.347, 6.579, 21.237], [4.38, 6.008, 15.177], [0.245, 3.837, 19.454], [2.448, 10.03, 17.702], [2.098, 2.442, 20.948], [8.838, 1.535, 16.806], [3.848, 2.767, 22.764], [3.847, 1.327, 21.239], [7.546, 3.567, 13.546], [7.348, 8.015, 22.765], [2.096, 5.167, 20.754], [2.098, 9.163, 22.338], [5.562, 7.361, 17.011], [8.695, 6.704, 16.859], [0.346, 6.578, 21.236], [5.598, 9.164, 22.339], [0.346, 1.328, 21.238], [2.097, 7.694, 20.946], [3.847, 10.457, 22.714], [7.66, 9.294, 18.384], [2.417, 4.804, 17.543], [0.637, 0.475, 17.407], [2.75, 7.338, 16.82], [7.346, 1.328, 21.239], [3.847, 6.579, 21.237], [5.729, 8.366, 18.828], [3.395, 3.208, 11.789], [0.391, 9.482, 12.569], [3.39, 5.785, 12.174], [0.042, 9.052, 17.693], [5.19, 10.078, 17.876], [2.218, 4.358, 14.484], [2.401, 2.047, 13.728], [10.444, 5.852, 14.668], [1.984, 2.008, 17.754]]}, "structure_after_r2SCAN": {"cell_angstrom": [10.5, 10.5, 28.0], "elements": "O Si Si O O O Si O O O O Si O Si Si O Si Si O O O Si Si O O O O O O O O O Si O O O Si Si O O O Si O O O O Si O Si O Si O O O O Si O O Si Si O O Si Si O O Si O Si O O O Hf O O Hf O O Hf O O O Hf Hf Hf O O Hf O O Hf O O Hf O O O Hf O O O O O O Hf Hf O O O O O O O O O O O Hf Hf O O O O O O Hf Hf O O Hf O O Hf Hf Hf O O O O Hf O Hf Hf Hf O La Ba O O O La Ba O", "tags": "110111100111101011111011101101111001010000000011000001100111110010010000122122112221122122111222111111122111211212221221112122122211222221111221111111111", "positions_angstrom": [[1.094, 2.42, 9.799], [1.588, 8.055, 9.416], [0.545, 3.571, 8.834], [9.644, 3.264, 14.227], [10.183, 4.564, 9.836], [9.128, 2.67, 11.04], [4.94, 2.493, 11.552], [4.433, 6.752, 5.248], [5.133, 9.379, 5.744], [9.884, 7.378, 12.102], [4.852, 5.462, 9.516], [9.412, 7.482, 10.591], [7.231, 10.102, 15.367], [8.955, 9.348, 6.884], [5.312, 10.035, 12.023], [5.259, 4.156, 5.304], [4.505, 7.373, 15.836], [7.716, 0.027, 13.864], [2.247, 7.655, 13.586], [5.302, 2.007, 10.027], [6.72, 9.831, 12.756], [8.358, 6.497, 8.138], [3.298, 8.86, 13.789], [8.527, 4.841, 12.086], [0.79, 1.548, 12.286], [4.256, 7.725, 7.685], [8.457, 6.42, 9.795], [4.408, 8.738, 14.996], [6.817, 6.023, 8.061], [4.731, 1.044, 12.381], [9.211, 10.042, 13.641], [7.512, 1.632, 13.78], [5.89, 0.611, 9.42], [9.848, 2.943, 7.86], [9.446, 10.3, 8.098], [4.282, 8.87, 12.467], [4.066, 5.213, 5.682], [0.028, 1.853, 10.936], [5.896, 3.523, 7.714], [5.955, 1.586, 5.788], [10.474, 4.151, 5.571], [6.244, 3.152, 6.168], [1.408, 8.662, 7.921], [2.59, 8.597, 5.68], [10.284, 9.016, 5.959], [8.441, 7.936, 7.458], [8.735, 4.237, 10.592], [8.59, 8.875, 10.294], [6.064, 0.06, 6.402], [7.864, 3.404, 5.981], [1.165, 8.214, 6.388], [2.559, 4.74, 5.234], [1.379, 4.453, 7.737], [7.503, 0.69, 9.526], [10.029, 0.38, 10.499], [1.242, 4.994, 6.186], [0.971, 6.608, 6.217], [2.644, 6.74, 9.428], [10.046, 2.5, 15.57], [8.838, 10.298, 9.59], [5.416, 9.921, 10.412], [7.309, 4.134, 9.766], [9.262, 3.897, 6.646], [3.867, 6.323, 8.474], [1.886, 9.042, 10.601], [5.434, 0.229, 7.902], [4.122, 8.143, 6.087], [0.155, 7.34, 9.574], [6.134, 4.733, 8.775], [9.126, 5.378, 7.288], [7.634, 10.082, 6.245], [3.843, 5.244, 7.281], [7.381, 0.397, 17.112], [5.911, 7.657, 20.707], [5.91, 10.38, 20.514], [2.36, 3.534, 18.756], [9.41, 7.656, 20.706], [7.662, 5.17, 22.468], [3.777, 4.413, 15.804], [7.902, 4.209, 18.062], [9.413, 10.38, 20.514], [0.66, 2.73, 22.518], [9.41, 3.877, 22.095], [9.504, 2.923, 18.419], [6.176, 3.188, 18.547], [4.16, 5.171, 22.469], [9.408, 2.406, 20.706], [4.118, 1.117, 17.157], [4.16, 7.979, 22.521], [7.66, 2.729, 22.524], [9.411, 7.766, 18.206], [10.687, 1.196, 18.798], [0.761, 1.432, 15.36], [9.412, 9.126, 22.097], [0.661, 7.978, 22.52], [0.661, 10.421, 22.471], [6.022, 3.443, 12.296], [2.328, 8.103, 18.214], [10.367, 3.619, 16.7], [2.494, 10.236, 13.942], [5.458, 4.596, 17.302], [7.517, 6.859, 18.852], [0.715, 6.97, 18.88], [0.659, 5.171, 22.469], [2.411, 3.876, 22.095], [7.229, 5.636, 16.759], [4.161, 7.622, 18.992], [7.382, 4.752, 15.019], [7.66, 10.419, 22.471], [4.279, 2.254, 18.896], [3.98, 2.4, 15.578], [9.412, 5.13, 20.511], [6.054, 1.953, 17.002], [2.411, 10.379, 20.514], [5.911, 5.131, 20.513], [5.911, 2.406, 20.708], [7.709, 1.738, 18.917], [5.911, 3.877, 22.096], [7.66, 6.542, 20.995], [4.688, 6.045, 14.926], [0.562, 3.744, 19.266], [2.738, 9.997, 17.468], [2.411, 2.405, 20.706], [9.083, 1.538, 16.589], [4.161, 2.73, 22.522], [4.16, 1.29, 20.997], [7.716, 3.556, 13.441], [7.661, 7.978, 22.523], [2.41, 5.13, 20.512], [2.411, 9.126, 22.096], [5.857, 7.369, 16.801], [8.991, 6.703, 16.626], [0.66, 6.541, 20.994], [5.911, 9.127, 22.097], [0.659, 1.29, 20.996], [2.41, 7.657, 20.704], [4.16, 10.42, 22.472], [7.955, 9.278, 18.189], [2.687, 4.78, 17.349], [0.923, 0.445, 17.159], [3.072, 7.286, 16.616], [7.66, 1.291, 20.997], [4.16, 6.542, 20.995], [6.031, 8.37, 18.613], [3.539, 3.254, 11.707], [0.573, 9.51, 12.515], [3.814, 5.815, 12.244], [0.343, 9.013, 17.419], [5.475, 10.077, 17.692], [2.476, 4.427, 14.323], [2.557, 2.109, 13.589], [10.561, 5.897, 14.335], [2.271, 1.963, 17.52]]}, "run_times": ["melt and quench of 2 cells with the learned potential PET-MAD, 64 runs (153 atoms): 1,863 to 4,908 s each on 4 vCPUs (AMD EPYC, Intel Xeon).", "r²SCAN relaxation, 128 runs (153 atoms): 119 to 816 s each on 16 vCPUs (AMD EPYC, Intel Xeon).", "HSE06 single point, 4 runs (153 atoms): 329 to 444 s each on 16 vCPUs (AMD EPYC)."]}